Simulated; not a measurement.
{"formula": "CsLi3I4", "space_group": "Pm", "property": "Bader charges", "method": {"name": "r²SCAN+rVV10, with Bader's analysis of the density", "program": "our DFT code", "known_error": "In our tests on over 100 crystals, our DFT code's and VASP's mean charges of an element differed by 0.01 e in the median, and by about 0.3 e at most, in perchlorates, where our DFT code's match a calculation with all the electrons."}, "notes": ["A Bader charge is not an oxidation state: in a salt it's usually smaller, and in an alloy it also counts how the atoms share the space.", "Our own script averages the atoms' charges, and gives any maximum of the density on a bond between two like atoms of a non-metal or metalloid to those atoms.", "The values leave out spin–orbit coupling.", "The remaining notes are on the crystal's structure and ground state.", "The gap of a halide in r²SCAN+rVV10 is typically 25 to 35% too narrow, by our tests.", "With spin–orbit coupling a gap in r²SCAN+rVV10 is usually too narrow, so it needn't be nearer the real one than the gap without."], "structure": {"cell": {"a": 10.837, "b": 4.605, "c": 11.513, "beta": 92.66}, "sites": [["Cs", "1a", 0, 0, 0], ["Cs", "1a", 0.4378, 0, 0.1534], ["Li", "1a", 0.1116, 0, 0.3666], ["Li", "1a", 0.4906, 0, 0.536], ["Li", "1a", 0.848, 0, 0.6391], ["Li", "1b", 0.2022, 0.5, 0.6948], ["Li", "1b", 0.5673, 0.5, 0.8634], ["Li", "1b", 0.7562, 0.5, 0.3114], ["I", "1a", 0.2443, 0, 0.5728], ["I", "1a", 0.6221, 0, 0.7436], ["I", "1a", 0.8631, 0, 0.3994], ["I", "1b", 0.1547, 0.5, 0.2388], ["I", "1b", 0.3188, 0.5, 0.9086], ["I", "1b", 0.5308, 0.5, 0.4116], ["I", "1b", 0.7172, 0.5, 0.0717], ["I", "1b", 0.9537, 0.5, 0.7321]], "relaxed_in": "r²SCAN+rVV10", "starting_structure": "a calculated one from the Materials Project"}, "values": {"mean_charges_e": {"Cs": 0.82, "Li": 0.89, "I": -0.87}, "mean_basin_volumes_Å3": {"Cs": 40.7, "Li": 4.1, "I": 58.3}}, "ground_state": {"method": "r²SCAN+rVV10", "program": "our DFT code", "energy_above_hull_meV_per_atom": 6, "magnetic_order": "none"}, "notes_on_the_results": {"notes": ["The remaining notes are on the crystal's structure and ground state.", "An estimate puts this formula's other structure higher. It rests on a stored DFT result in our DFT code's r²SCAN, shifted by a fit to the scale of our DFT code's r²SCAN+rVV10. Only the shift depends on a structure that a learned potential relaxed."]}, "run_times": {"this_property": ["Our DFT code, r²SCAN+rVV10 single point with Bader charges (16 atoms, 72 k-points): 22 s on 16 vCPUs (Intel Xeon)."]}}